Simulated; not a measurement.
{"series": "insertion in a surface bond, as the site's atoms change (reaction: SiCl₂(g) + H* → SiHCl₂*; crystal: Ge; face: (001)-2×1; cover of the other sites: H)", "what_changes": "the site's atoms", "about": "These values are gathered from the members' own records, and the series may have further members that aren't given here. A pair of members is compared in the methods that have both. The methods disagree on it if two put it in opposite orders, each by more than any stated margin, and it's otherwise too close to tell if one is within that margin. Signs are counted likewise. A percentage is null where the mean size is within the margin. Agreement between methods doesn't show that they're right.", "quantities": [{"quantity": "the barrier from the lowest earlier minimum on the surface to the saddle, in eV", "methods_and_checks": [{"for": ["at a surface Ge atom"], "about": "Plane-wave PAW DFT on slabs in the DFT code, with no zero-point terms. A learned potential proposed the structures, r²SCAN+rVV10 converged them, and any other method is a single point on those. This sort of step hasn't been checked against measurements. Where 17 of our saddles' energies from the gas were set against experiments, mostly for small molecules on silicon and metals, r²SCAN+rVV10 was off by 0.38 eV on average (70% of their mean size), and too low in 16. On the same structures the error was 0.30 eV (55%) in rev-vdW-DF2, 0.28 eV (51%) in RPBE. RPBE has no dispersion term, so can put a state that dispersion binds, as it does a large adsorbed molecule, far too high. The methods' agreement is therefore also counted without it. A value “on a cluster” is a hybrid's on the slab, corrected to the named method on a cluster that is cut from it, and so isn't independent of that hybrid's."}, {"for": ["at a surface Sn atom next to Ge"], "about": "Plane-wave PAW DFT on slabs in the DFT code, with no zero-point terms. A learned potential proposed the structures, r²SCAN+rVV10 converged them, and any other method is a single point on those. This sort of step hasn't been checked against measurements. Where 17 of our saddles' energies from the gas were set against experiments, mostly for small molecules on silicon and metals, r²SCAN+rVV10 was off by 0.38 eV on average (70% of their mean size), and too low in 16. On the same structures the error was 0.30 eV (55%) in rev-vdW-DF2, 0.28 eV (51%) in RPBE. RPBE has no dispersion term, so can put a state that dispersion binds, as it does a large adsorbed molecule, far too high. The methods' agreement is therefore also counted without it."}], "members": [{"member": "at a surface Ge atom", "r²SCAN+rVV10": 0.62, "CCSD(T) on a cluster": 0.79, "HSE06-D3(BJ)": 0.64, "rev-vdW-DF2": 0.66, "RPBE": 0.51, "ωB97M-V": 0.85}, {"member": "at a surface Sn atom next to Ge", "r²SCAN+rVV10": 0.49, "HSE06-D3(BJ)": 0.51, "rev-vdW-DF2": 0.54, "RPBE": 0.35, "ωB97M-V": 0.66}], "agreement": {"margin": 0.03, "all methods but CCSD(T) on a cluster and RPBE": {"on_each_member's_sign": {"agree": 2, "disagree": 0}, "on_each_pair's_order": {"agree": 1, "disagree": 0}}, "all methods": {"on_each_member's_sign": {"agree": 2, "disagree": 0}, "on_each_pair's_order": {"agree": 1, "disagree": 0}}, "HSE06-D3(BJ) against r²SCAN+rVV10": {"on_each_member's_sign": {"agree": 2, "disagree": 0}, "on_each_pair's_order": {"agree": 1, "disagree": 0}, "mean_difference": 0.02, "mean_absolute_difference_as_percent_of_the_mean_size": 3.6, "mean_absolute_difference_in_changes_between_members_as_percent_of_their_mean_size": 0.0}, "rev-vdW-DF2 against r²SCAN+rVV10": {"on_each_member's_sign": {"agree": 2, "disagree": 0}, "on_each_pair's_order": {"agree": 1, "disagree": 0}, "mean_difference": 0.045, "mean_absolute_difference_as_percent_of_the_mean_size": 8.1, "mean_absolute_difference_in_changes_between_members_as_percent_of_their_mean_size": 7.7}, "ωB97M-V against r²SCAN+rVV10": {"on_each_member's_sign": {"agree": 2, "disagree": 0}, "on_each_pair's_order": {"agree": 1, "disagree": 0}, "mean_difference": 0.2, "mean_absolute_difference_as_percent_of_the_mean_size": 36.0, "mean_absolute_difference_in_changes_between_members_as_percent_of_their_mean_size": 46.2}, "RPBE against r²SCAN+rVV10": {"on_each_member's_sign": {"agree": 2, "disagree": 0}, "on_each_pair's_order": {"agree": 1, "disagree": 0}, "mean_difference": -0.125, "mean_absolute_difference_as_percent_of_the_mean_size": 22.5, "mean_absolute_difference_in_changes_between_members_as_percent_of_their_mean_size": 23.1}}}, {"quantity": "the largest rise on the whole way from the reactants to the products, any desorption included, in eV", "methods_and_checks": [{"for": ["at a surface Ge atom"], "about": "Plane-wave PAW DFT on slabs in the DFT code, with no zero-point terms. A learned potential proposed the structures, r²SCAN+rVV10 converged them, and any other method is a single point on those. This sort of step hasn't been checked against measurements. Where 17 of our saddles' energies from the gas were set against experiments, mostly for small molecules on silicon and metals, r²SCAN+rVV10 was off by 0.38 eV on average (70% of their mean size), and too low in 16. On the same structures the error was 0.30 eV (55%) in rev-vdW-DF2, 0.28 eV (51%) in RPBE. RPBE has no dispersion term, so can put a state that dispersion binds, as it does a large adsorbed molecule, far too high. The methods' agreement is therefore also counted without it. A value “on a cluster” is a hybrid's on the slab, corrected to the named method on a cluster that is cut from it, and so isn't independent of that hybrid's."}, {"for": ["at a surface Sn atom next to Ge"], "about": "Plane-wave PAW DFT on slabs in the DFT code, with no zero-point terms. A learned potential proposed the structures, r²SCAN+rVV10 converged them, and any other method is a single point on those. This sort of step hasn't been checked against measurements. Where 17 of our saddles' energies from the gas were set against experiments, mostly for small molecules on silicon and metals, r²SCAN+rVV10 was off by 0.38 eV on average (70% of their mean size), and too low in 16. On the same structures the error was 0.30 eV (55%) in rev-vdW-DF2, 0.28 eV (51%) in RPBE. RPBE has no dispersion term, so can put a state that dispersion binds, as it does a large adsorbed molecule, far too high. The methods' agreement is therefore also counted without it."}], "members": [{"member": "at a surface Ge atom", "r²SCAN+rVV10": 0.62, "CCSD(T) on a cluster": 0.79, "HSE06-D3(BJ)": 0.64, "rev-vdW-DF2": 0.66, "RPBE": 0.66, "ωB97M-V": 0.85}, {"member": "at a surface Sn atom next to Ge", "r²SCAN+rVV10": 0.49, "HSE06-D3(BJ)": 0.51, "rev-vdW-DF2": 0.54, "RPBE": 0.35, "ωB97M-V": 0.66}], "agreement": {"margin": 0.03, "all methods but CCSD(T) on a cluster and RPBE": {"on_each_member's_sign": {"agree": 2, "disagree": 0}, "on_each_pair's_order": {"agree": 1, "disagree": 0}}, "all methods": {"on_each_member's_sign": {"agree": 2, "disagree": 0}, "on_each_pair's_order": {"agree": 1, "disagree": 0}}, "HSE06-D3(BJ) against r²SCAN+rVV10": {"on_each_member's_sign": {"agree": 2, "disagree": 0}, "on_each_pair's_order": {"agree": 1, "disagree": 0}, "mean_difference": 0.02, "mean_absolute_difference_as_percent_of_the_mean_size": 3.6, "mean_absolute_difference_in_changes_between_members_as_percent_of_their_mean_size": 0.0}, "rev-vdW-DF2 against r²SCAN+rVV10": {"on_each_member's_sign": {"agree": 2, "disagree": 0}, "on_each_pair's_order": {"agree": 1, "disagree": 0}, "mean_difference": 0.045, "mean_absolute_difference_as_percent_of_the_mean_size": 8.1, "mean_absolute_difference_in_changes_between_members_as_percent_of_their_mean_size": 7.7}, "ωB97M-V against r²SCAN+rVV10": {"on_each_member's_sign": {"agree": 2, "disagree": 0}, "on_each_pair's_order": {"agree": 1, "disagree": 0}, "mean_difference": 0.2, "mean_absolute_difference_as_percent_of_the_mean_size": 36.0, "mean_absolute_difference_in_changes_between_members_as_percent_of_their_mean_size": 46.2}, "RPBE against r²SCAN+rVV10": {"on_each_member's_sign": {"agree": 2, "disagree": 0}, "on_each_pair's_order": {"agree": 1, "disagree": 0}, "mean_difference": -0.05, "mean_absolute_difference_as_percent_of_the_mean_size": 16.2, "mean_absolute_difference_in_changes_between_members_as_percent_of_their_mean_size": 138.5}}}, {"quantity": "the saddle's energy from the gas, in eV", "methods_and_checks": [{"for": ["at a surface Ge atom"], "about": "Plane-wave PAW DFT on slabs in the DFT code, with no zero-point terms. A learned potential proposed the structures, r²SCAN+rVV10 converged them, and any other method is a single point on those. This sort of step hasn't been checked against measurements. Where 17 of our saddles' energies from the gas were set against experiments, mostly for small molecules on silicon and metals, r²SCAN+rVV10 was off by 0.38 eV on average (70% of their mean size), and too low in 16. On the same structures the error was 0.30 eV (55%) in rev-vdW-DF2, 0.28 eV (51%) in RPBE. RPBE has no dispersion term, so can put a state that dispersion binds, as it does a large adsorbed molecule, far too high. The methods' agreement is therefore also counted without it. A value “on a cluster” is a hybrid's on the slab, corrected to the named method on a cluster that is cut from it, and so isn't independent of that hybrid's."}, {"for": ["at a surface Sn atom next to Ge"], "about": "Plane-wave PAW DFT on slabs in the DFT code, with no zero-point terms. A learned potential proposed the structures, r²SCAN+rVV10 converged them, and any other method is a single point on those. This sort of step hasn't been checked against measurements. Where 17 of our saddles' energies from the gas were set against experiments, mostly for small molecules on silicon and metals, r²SCAN+rVV10 was off by 0.38 eV on average (70% of their mean size), and too low in 16. On the same structures the error was 0.30 eV (55%) in rev-vdW-DF2, 0.28 eV (51%) in RPBE. RPBE has no dispersion term, so can put a state that dispersion binds, as it does a large adsorbed molecule, far too high. The methods' agreement is therefore also counted without it."}], "members": [{"member": "at a surface Ge atom", "r²SCAN+rVV10": -0.1, "CCSD(T) on a cluster": 0.21, "HSE06-D3(BJ)": -0.22, "rev-vdW-DF2": 0.03, "RPBE": 0.66, "ωB97M-V": 0.27}, {"member": "at a surface Sn atom next to Ge", "r²SCAN+rVV10": -0.33, "HSE06-D3(BJ)": -0.44, "rev-vdW-DF2": -0.18, "RPBE": 0.37, "ωB97M-V": 0.03}], "agreement": {"margin": 0.03, "all methods but CCSD(T) on a cluster and RPBE": {"on_each_member's_sign": {"agree": 0, "disagree": 1, "too_close_to_tell": 1}, "on_each_pair's_order": {"agree": 1, "disagree": 0}}, "all methods": {"on_each_member's_sign": {"agree": 0, "disagree": 2}, "on_each_pair's_order": {"agree": 1, "disagree": 0}}, "HSE06-D3(BJ) against r²SCAN+rVV10": {"on_each_member's_sign": {"agree": 2, "disagree": 0}, "on_each_pair's_order": {"agree": 1, "disagree": 0}, "mean_difference": -0.115, "mean_absolute_difference_as_percent_of_the_mean_size": 53.5, "mean_absolute_difference_in_changes_between_members_as_percent_of_their_mean_size": 4.3}, "rev-vdW-DF2 against r²SCAN+rVV10": {"on_each_member's_sign": {"agree": 1, "disagree": 0, "too_close_to_tell": 1}, "on_each_pair's_order": {"agree": 1, "disagree": 0}, "mean_difference": 0.14, "mean_absolute_difference_as_percent_of_the_mean_size": 65.1, "mean_absolute_difference_in_changes_between_members_as_percent_of_their_mean_size": 8.7}, "ωB97M-V against r²SCAN+rVV10": {"on_each_member's_sign": {"agree": 0, "disagree": 1, "too_close_to_tell": 1}, "on_each_pair's_order": {"agree": 1, "disagree": 0}, "mean_difference": 0.365, "mean_absolute_difference_as_percent_of_the_mean_size": 169.8, "mean_absolute_difference_in_changes_between_members_as_percent_of_their_mean_size": 4.3}, "RPBE against r²SCAN+rVV10": {"on_each_member's_sign": {"agree": 0, "disagree": 2}, "on_each_pair's_order": {"agree": 1, "disagree": 0}, "mean_difference": 0.73, "mean_absolute_difference_as_percent_of_the_mean_size": 339.5, "mean_absolute_difference_in_changes_between_members_as_percent_of_their_mean_size": 26.1}}}, {"quantity": "the adsorption energy, in eV", "methods_and_checks": [{"for": ["at a surface Ge atom"], "about": "Plane-wave PAW DFT on slabs in the DFT code, with no zero-point terms. A learned potential proposed the structures, r²SCAN+rVV10 converged them, and any other method is a single point on those. This sort of step hasn't been checked against measurements. Where 17 of our saddles' energies from the gas were set against experiments, mostly for small molecules on silicon and metals, r²SCAN+rVV10 was off by 0.38 eV on average (70% of their mean size), and too low in 16. On the same structures the error was 0.30 eV (55%) in rev-vdW-DF2, 0.28 eV (51%) in RPBE. RPBE has no dispersion term, so can put a state that dispersion binds, as it does a large adsorbed molecule, far too high. The methods' agreement is therefore also counted without it. A value “on a cluster” is a hybrid's on the slab, corrected to the named method on a cluster that is cut from it, and so isn't independent of that hybrid's."}, {"for": ["at a surface Sn atom next to Ge"], "about": "Plane-wave PAW DFT on slabs in the DFT code, with no zero-point terms. A learned potential proposed the structures, r²SCAN+rVV10 converged them, and any other method is a single point on those. This sort of step hasn't been checked against measurements. Where 17 of our saddles' energies from the gas were set against experiments, mostly for small molecules on silicon and metals, r²SCAN+rVV10 was off by 0.38 eV on average (70% of their mean size), and too low in 16. On the same structures the error was 0.30 eV (55%) in rev-vdW-DF2, 0.28 eV (51%) in RPBE. RPBE has no dispersion term, so can put a state that dispersion binds, as it does a large adsorbed molecule, far too high. The methods' agreement is therefore also counted without it."}], "members": [{"member": "at a surface Ge atom", "r²SCAN+rVV10": -0.73, "CCSD(T) on a cluster": -0.58, "HSE06-D3(BJ)": -0.87, "rev-vdW-DF2": -0.63, "RPBE": 0.15, "ωB97M-V": -0.58}, {"member": "at a surface Sn atom next to Ge", "r²SCAN+rVV10": -0.83, "HSE06-D3(BJ)": -0.95, "rev-vdW-DF2": -0.72, "RPBE": 0.02, "ωB97M-V": -0.63}], "agreement": {"margin": 0.03, "all methods but CCSD(T) on a cluster and RPBE": {"on_each_member's_sign": {"agree": 2, "disagree": 0}, "on_each_pair's_order": {"agree": 1, "disagree": 0}}, "all methods": {"on_each_member's_sign": {"agree": 0, "disagree": 1, "too_close_to_tell": 1}, "on_each_pair's_order": {"agree": 1, "disagree": 0}}, "HSE06-D3(BJ) against r²SCAN+rVV10": {"on_each_member's_sign": {"agree": 2, "disagree": 0}, "on_each_pair's_order": {"agree": 1, "disagree": 0}, "mean_difference": -0.13, "mean_absolute_difference_as_percent_of_the_mean_size": 16.7, "mean_absolute_difference_in_changes_between_members_as_percent_of_their_mean_size": 20.0}, "rev-vdW-DF2 against r²SCAN+rVV10": {"on_each_member's_sign": {"agree": 2, "disagree": 0}, "on_each_pair's_order": {"agree": 1, "disagree": 0}, "mean_difference": 0.105, "mean_absolute_difference_as_percent_of_the_mean_size": 13.5, "mean_absolute_difference_in_changes_between_members_as_percent_of_their_mean_size": 10.0}, "ωB97M-V against r²SCAN+rVV10": {"on_each_member's_sign": {"agree": 2, "disagree": 0}, "on_each_pair's_order": {"agree": 1, "disagree": 0}, "mean_difference": 0.175, "mean_absolute_difference_as_percent_of_the_mean_size": 22.4, "mean_absolute_difference_in_changes_between_members_as_percent_of_their_mean_size": 50.0}, "RPBE against r²SCAN+rVV10": {"on_each_member's_sign": {"agree": 0, "disagree": 1, "too_close_to_tell": 1}, "on_each_pair's_order": {"agree": 1, "disagree": 0}, "mean_difference": 0.865, "mean_absolute_difference_as_percent_of_the_mean_size": 110.9, "mean_absolute_difference_in_changes_between_members_as_percent_of_their_mean_size": 30.0}}}, {"quantity": "the reaction energy, in eV", "methods_and_checks": [{"for": ["at a surface Ge atom"], "about": "Plane-wave PAW DFT on slabs in the DFT code, with no zero-point terms. A learned potential proposed the structures, r²SCAN+rVV10 converged them, and any other method is a single point on those. This sort of step hasn't been checked against measurements. Where 17 of our saddles' energies from the gas were set against experiments, mostly for small molecules on silicon and metals, r²SCAN+rVV10 was off by 0.38 eV on average (70% of their mean size), and too low in 16. On the same structures the error was 0.30 eV (55%) in rev-vdW-DF2, 0.28 eV (51%) in RPBE. RPBE has no dispersion term, so can put a state that dispersion binds, as it does a large adsorbed molecule, far too high. The methods' agreement is therefore also counted without it. A value “on a cluster” is a hybrid's on the slab, corrected to the named method on a cluster that is cut from it, and so isn't independent of that hybrid's."}, {"for": ["at a surface Sn atom next to Ge"], "about": "Plane-wave PAW DFT on slabs in the DFT code, with no zero-point terms. A learned potential proposed the structures, r²SCAN+rVV10 converged them, and any other method is a single point on those. This sort of step hasn't been checked against measurements. Where 17 of our saddles' energies from the gas were set against experiments, mostly for small molecules on silicon and metals, r²SCAN+rVV10 was off by 0.38 eV on average (70% of their mean size), and too low in 16. On the same structures the error was 0.30 eV (55%) in rev-vdW-DF2, 0.28 eV (51%) in RPBE. RPBE has no dispersion term, so can put a state that dispersion binds, as it does a large adsorbed molecule, far too high. The methods' agreement is therefore also counted without it."}], "members": [{"member": "at a surface Ge atom", "r²SCAN+rVV10": -2.2, "CCSD(T) on a cluster": -2.13, "HSE06-D3(BJ)": -2.33, "rev-vdW-DF2": -1.87, "RPBE": -1.22, "ωB97M-V": -2.0}, {"member": "at a surface Sn atom next to Ge", "r²SCAN+rVV10": -2.22, "HSE06-D3(BJ)": -2.34, "rev-vdW-DF2": -1.9, "RPBE": -1.35, "ωB97M-V": -2.0}], "agreement": {"margin": 0.03, "all methods but CCSD(T) on a cluster and RPBE": {"on_each_member's_sign": {"agree": 2, "disagree": 0}, "on_each_pair's_order": {"agree": 0, "disagree": 0, "too_close_to_tell": 1}}, "all methods": {"on_each_member's_sign": {"agree": 2, "disagree": 0}, "on_each_pair's_order": {"agree": 0, "disagree": 0, "too_close_to_tell": 1}}, "HSE06-D3(BJ) against r²SCAN+rVV10": {"on_each_member's_sign": {"agree": 2, "disagree": 0}, "on_each_pair's_order": {"agree": 0, "disagree": 0, "too_close_to_tell": 1}, "mean_difference": -0.125, "mean_absolute_difference_as_percent_of_the_mean_size": 5.7, "mean_absolute_difference_in_changes_between_members_as_percent_of_their_mean_size": null}, "rev-vdW-DF2 against r²SCAN+rVV10": {"on_each_member's_sign": {"agree": 2, "disagree": 0}, "on_each_pair's_order": {"agree": 0, "disagree": 0, "too_close_to_tell": 1}, "mean_difference": 0.325, "mean_absolute_difference_as_percent_of_the_mean_size": 14.7, "mean_absolute_difference_in_changes_between_members_as_percent_of_their_mean_size": null}, "ωB97M-V against r²SCAN+rVV10": {"on_each_member's_sign": {"agree": 2, "disagree": 0}, "on_each_pair's_order": {"agree": 0, "disagree": 0, "too_close_to_tell": 1}, "mean_difference": 0.21, "mean_absolute_difference_as_percent_of_the_mean_size": 9.5, "mean_absolute_difference_in_changes_between_members_as_percent_of_their_mean_size": null}, "RPBE against r²SCAN+rVV10": {"on_each_member's_sign": {"agree": 2, "disagree": 0}, "on_each_pair's_order": {"agree": 0, "disagree": 0, "too_close_to_tell": 1}, "mean_difference": 0.925, "mean_absolute_difference_as_percent_of_the_mean_size": 41.9, "mean_absolute_difference_in_changes_between_members_as_percent_of_their_mean_size": null}}}]}